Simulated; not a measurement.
{"material": "amorphous P₂Zr₂O₉ on GaN", "family": "amorphous insulators on GaN and silicon carbide", "design": {"channel": "GaN", "host": "Zr", "guest": "P", "share": 0.5, "nitrogen": 0}, "what": "one periodic stack of amorphous P₂Zr₂O₉ and GaN(0001), with two interfaces", "formula": "Ga120Zr16H18N120O81P16", "method": "Quenched from the melt with the learned potential PET-MAD, and partly relaxed in r²SCAN with the channel's inner planes held. The barriers use this stack's line-up, HSE06 edges for the channel, and dielectric-dependent PBE0 edges for the vibrating glass. The channel is two mirrored halves, whose backs are capped with hydrogen and face each other across a gap.", "check_against_measurements": {"summary": "Barriers for holes were compared with 18 photoemission values from three groups, mostly of simple oxides on GaN. A change of insulator within one group's values was 0.63 eV off, against 1.03 eV for predicting no change, but among the metal oxides alone it was hardly better than predicting no change. Barriers for electrons failed the same check (1.6 eV off, no better than no change), and oxynitrides, the interface's own dipole and the other properties are unchecked.", "properties": {"barrier for holes": {"bar": "missed, with an error in a change of 0.63 eV, where 0.5 was allowed and predicting no change gives 1.03", "least_change_taken_as_resolved": "0.65 eV"}}, "failed": {"barrier for electrons": "an error in a change of 1.63 eV, against a bar of 0.50 and 1.60 for predicting no change"}}, "known_limit": "Against 12 measured cases on GaN and SiC, ten of this method's conduction edges were within about 0.8 eV, as often high as low. MgO's was about 3 eV too low, and that of an oxide of Al and Ti 1.5 eV too high. So a change in the barrier for electrons between insulators was no better than predicting none.", "caveats": ["By our own rule, a cell is partly crystallised if its cations' strongest Bragg peak is over half a perfect crystal's. Glassy ones have 0.15 to 0.4 of it, and some lie between.", "The hybrid's gaps of these glasses can miss those of real films by about 2 eV either way. Silica's is 9.9 eV against a measured 8.9 (Afanas'ev and Stesmans, 2000), and MgO's barriers on GaN are 2.3 eV for holes and 0.1 for electrons, against a measured 1.2 and 2.8 (Supardan and colleagues, 2019)."], "against_photoemission": "This very pair wasn't compared. In the check's ZrO₂ on GaN, the insulator's conduction edge over the channel's valence edge is 0.32 eV below one group's measured value, and the barrier for holes is 0.75 eV above one group's measured value. This design may miss by another amount.", "quench_ps": 13.8, "partly_crystallised": false, "strongest_bragg_peak_of_the_cations": 0.254, "barriers_ev": {"electrons": 2.814, "holes": 1.646}, "r2scan_gap_at_one_k_point_ev": 1.962, "largest_force_left_ev_angstrom": 0.086, "structure_from_learned_potential": {"lattice_angstrom": [[9.567, 5.524, 0.0], [-9.567, 5.524, 0.0], [0.0, 0.0, 45.643]], "sites_fractional": [["Ga", 0.0002, 0.5048, 0.6124], ["Ga", 0.1725, 0.8353, 0.6146], ["Ga", 0.0069, 0.0015, 0.6134], ["Ga", 0.1751, 0.3373, 0.6143], ["Ga", 0.3364, 0.6705, 0.6119], ["Ga", 0.3381, 0.1709, 0.6131], ["Ga", 0.5052, 0.5089, 0.613], ["Ga", 0.6715, 0.8384, 0.612], ["Ga", 0.5028, 0.0002, 0.6148], ["Ga", 0.6686, 0.3363, 0.6156], ["Ga", 0.8322, 0.6663, 0.6134], ["Ga", 0.8509, 0.1777, 0.6185], ["N", 0.1684, 0.669, 0.5992], ["N", 0.3381, 0.0037, 0.6003], ["N", 0.172, 0.17, 0.5996], ["N", 0.3378, 0.5045, 0.6001], ["N", 0.505, 0.8374, 0.5993], ["N", 0.5047, 0.3407, 0.6007], ["N", 0.6697, 0.6713, 0.5985], ["N", 0.8406, 0.0082, 0.6016], ["N", 0.6757, 0.1693, 0.6039], ["N", 0.8293, 0.5, 0.5995], ["N", 0.0033, 0.8316, 0.6012], ["N", 0.0086, 0.3392, 0.6007], ["Ga", 0.1665, 0.667, 0.5572], ["Ga", 0.3338, 0.0002, 0.5577], ["Ga", 0.1677, 0.1674, 0.5574], ["Ga", 0.3336, 0.5002, 0.5574], ["Ga", 0.5007, 0.8341, 0.5571], ["Ga", 0.5011, 0.3346, 0.5578], ["Ga", 0.6669, 0.6669, 0.5567], ["Ga", 0.8347, 0.0022, 0.5582], ["Ga", 0.6686, 0.1671, 0.5592], ["Ga", 0.832, 0.4997, 0.5573], ["Ga", 0.0006, 0.8327, 0.558], ["Ga", 0.0008, 0.3334, 0.558], ["N", 0.0, 0.5, 0.5438], ["N", 0.1667, 0.8333, 0.5438], ["N", 0.0, 0.0, 0.5438], ["N", 0.1667, 0.3333, 0.5438], ["N", 0.3333, 0.6667, 0.5438], ["N", 0.3333, 0.1667, 0.5438], ["N", 0.5, 0.5, 0.5438], ["N", 0.6667, 0.8333, 0.5438], ["N", 0.5, 0.0, 0.5438], ["N", 0.6667, 0.3333, 0.5438], ["N", 0.8333, 0.6667, 0.5438], ["N", 0.8333, 0.1667, 0.5438], ["Ga", 0.0, 0.5, 0.5009], ["Ga", 0.1667, 0.8333, 0.5009], ["Ga", 0.0, 0.0, 0.5009], ["Ga", 0.1667, 0.3333, 0.5009], ["Ga", 0.3333, 0.6667, 0.5009], ["Ga", 0.3333, 0.1667, 0.5009], ["Ga", 0.5, 0.5, 0.5009], ["Ga", 0.6667, 0.8333, 0.5009], ["Ga", 0.5, 0.0, 0.5009], ["Ga", 0.6667, 0.3333, 0.5009], ["Ga", 0.8333, 0.6667, 0.5009], ["Ga", 0.8333, 0.1667, 0.5009], ["N", 0.1667, 0.6667, 0.4869], ["N", 0.3333, 1.0, 0.4869], ["N", 0.1667, 0.1667, 0.4869], ["N", 0.3333, 0.5, 0.4869], ["N", 0.5, 0.8333, 0.4869], ["N", 0.5, 0.3333, 0.4869], ["N", 0.6667, 0.6667, 0.4869], ["N", 0.8333, 1.0, 0.4869], ["N", 0.6667, 0.1667, 0.4869], ["N", 0.8333, 0.5, 0.4869], ["N", 0.0, 0.8333, 0.4869], ["N", 1.0, 0.3333, 0.4869], ["Ga", 0.1667, 0.6667, 0.444], ["Ga", 0.3333, 1.0, 0.444], ["Ga", 0.1667, 0.1667, 0.444], ["Ga", 0.3333, 0.5, 0.444], ["Ga", 0.5, 0.8333, 0.444], ["Ga", 0.5, 0.3333, 0.444], ["Ga", 0.6667, 0.6667, 0.444], ["Ga", 0.8333, 1.0, 0.444], ["Ga", 0.6667, 0.1667, 0.444], ["Ga", 0.8333, 0.5, 0.444], ["Ga", 0.0, 0.8333, 0.444], ["Ga", 1.0, 0.3333, 0.444], ["N", 0.0, 0.5, 0.43], ["N", 0.1667, 0.8333, 0.43], ["N", 0.0, 0.0, 0.43], ["N", 0.1667, 0.3333, 0.43], ["N", 0.3333, 0.6667, 0.43], ["N", 0.3333, 0.1667, 0.43], ["N", 0.5, 0.5, 0.43], ["N", 0.6667, 0.8333, 0.43], ["N", 0.5, 0.0, 0.43], ["N", 0.6667, 0.3333, 0.43], ["N", 0.8333, 0.6667, 0.43], ["N", 0.8333, 0.1667, 0.43], ["Ga", 0.0, 0.5, 0.3871], ["Ga", 0.1667, 0.8333, 0.3871], ["Ga", 0.0, 0.0, 0.3871], ["Ga", 0.1667, 0.3333, 0.3871], ["Ga", 0.3333, 0.6667, 0.3871], ["Ga", 0.3333, 0.1667, 0.3871], ["Ga", 0.5, 0.5, 0.3871], ["Ga", 0.6667, 0.8333, 0.3871], ["Ga", 0.5, 0.0, 0.3871], ["Ga", 0.6667, 0.3333, 0.3871], ["Ga", 0.8333, 0.6667, 0.3871], ["Ga", 0.8333, 0.1667, 0.3871], ["N", 0.1667, 0.6667, 0.3731], ["N", 0.3333, 1.0, 0.3731], ["N", 0.1667, 0.1667, 0.3731], ["N", 0.3333, 0.5, 0.3731], ["N", 0.5, 0.8333, 0.3731], ["N", 0.5, 0.3333, 0.3731], ["N", 0.6667, 0.6667, 0.3731], ["N", 0.8333, 1.0, 0.3731], ["N", 0.6667, 0.1667, 0.3731], ["N", 0.8333, 0.5, 0.3731], ["N", 0.0, 0.8333, 0.3731], ["N", 1.0, 0.3333, 0.3731], ["H", 0.3333, 1.0, 0.3507], ["H", 0.1667, 0.1667, 0.3507], ["H", 0.3333, 0.5, 0.3507], ["H", 0.5, 0.8333, 0.3507], ["H", 0.6667, 0.6667, 0.3507], ["H", 0.6667, 0.1667, 0.3507], ["H", 0.8333, 0.5, 0.3507], ["H", 0.0, 0.8333, 0.3507], ["H", 1.0, 0.3333, 0.3507], ["Ga", 0.9928, 0.4996, 0.0008], ["Ga", 0.1644, 0.8324, 0.0036], ["Ga", 0.9989, 0.9968, 0.0014], ["Ga", 0.1651, 0.3379, 0.9989], ["Ga", 0.3291, 0.6783, 0.9951], ["Ga", 0.3322, 0.1673, 0.9988], ["Ga", 0.5003, 0.4934, 0.9962], ["Ga", 0.6611, 0.8278, 0.9997], ["Ga", 0.5062, 0.0218, 0.9994], ["Ga", 0.6525, 0.3176, 0.0019], ["Ga", 0.8274, 0.6622, 0.0012], ["Ga", 0.8397, 0.1651, 0.0008], ["N", 0.1613, 0.6636, 0.0146], ["N", 0.3328, 0.0023, 0.0144], ["N", 0.1654, 0.17, 0.0134], ["N", 0.3361, 0.5085, 0.0097], ["N", 0.4981, 0.8429, 0.0114], ["N", 0.4925, 0.3297, 0.0155], ["N", 0.6602, 0.6604, 0.014], ["N", 0.831, 0.9938, 0.0138], ["N", 0.678, 0.1661, 0.0161], ["N", 0.8214, 0.4906, 0.0141], ["N", 0.9946, 0.8287, 0.0155], ["N", 0.0001, 0.3368, 0.0143], ["Ga", 0.1668, 0.6657, 0.057], ["Ga", 0.3344, 0.0015, 0.0571], ["Ga", 0.1674, 0.1678, 0.0564], ["Ga", 0.3349, 0.5022, 0.0546], ["Ga", 0.4992, 0.8347, 0.0553], ["Ga", 0.4986, 0.3334, 0.0572], ["Ga", 0.6651, 0.6649, 0.0565], ["Ga", 0.8326, 0.9987, 0.0567], ["Ga", 0.6682, 0.1662, 0.0578], ["Ga", 0.8317, 0.4985, 0.0569], ["Ga", 0.9988, 0.8326, 0.0577], ["Ga", 0.0001, 0.3338, 0.0569], ["N", 0.0, 0.5, 0.0709], ["N", 0.1667, 0.8333, 0.0709], ["N", 0.0, 0.0, 0.0709], ["N", 0.1667, 0.3333, 0.0709], ["N", 0.3333, 0.6667, 0.0709], ["N", 0.3333, 0.1667, 0.0709], ["N", 0.5, 0.5, 0.0709], ["N", 0.6667, 0.8333, 0.0709], ["N", 0.5, 0.0, 0.0709], ["N", 0.6667, 0.3333, 0.0709], ["N", 0.8333, 0.6667, 0.0709], ["N", 0.8333, 0.1667, 0.0709], ["Ga", 0.0, 0.5, 0.1138], ["Ga", 0.1667, 0.8333, 0.1138], ["Ga", 0.0, 0.0, 0.1138], ["Ga", 0.1667, 0.3333, 0.1138], ["Ga", 0.3333, 0.6667, 0.1138], ["Ga", 0.3333, 0.1667, 0.1138], ["Ga", 0.5, 0.5, 0.1138], ["Ga", 0.6667, 0.8333, 0.1138], ["Ga", 0.5, 0.0, 0.1138], ["Ga", 0.6667, 0.3333, 0.1138], ["Ga", 0.8333, 0.6667, 0.1138], ["Ga", 0.8333, 0.1667, 0.1138], ["N", 0.1667, 0.6667, 0.1278], ["N", 0.3333, 1.0, 0.1278], ["N", 0.1667, 0.1667, 0.1278], ["N", 0.3333, 0.5, 0.1278], ["N", 0.5, 0.8333, 0.1278], ["N", 0.5, 0.3333, 0.1278], ["N", 0.6667, 0.6667, 0.1278], ["N", 0.8333, 1.0, 0.1278], ["N", 0.6667, 0.1667, 0.1278], ["N", 0.8333, 0.5, 0.1278], ["N", 0.0, 0.8333, 0.1278], ["N", 1.0, 0.3333, 0.1278], ["Ga", 0.1667, 0.6667, 0.1707], ["Ga", 0.3333, 1.0, 0.1707], ["Ga", 0.1667, 0.1667, 0.1707], ["Ga", 0.3333, 0.5, 0.1707], ["Ga", 0.5, 0.8333, 0.1707], ["Ga", 0.5, 0.3333, 0.1707], ["Ga", 0.6667, 0.6667, 0.1707], ["Ga", 0.8333, 1.0, 0.1707], ["Ga", 0.6667, 0.1667, 0.1707], ["Ga", 0.8333, 0.5, 0.1707], ["Ga", 0.0, 0.8333, 0.1707], ["Ga", 1.0, 0.3333, 0.1707], ["N", 0.0, 0.5, 0.1847], ["N", 0.1667, 0.8333, 0.1847], ["N", 0.0, 0.0, 0.1847], ["N", 0.1667, 0.3333, 0.1847], ["N", 0.3333, 0.6667, 0.1847], ["N", 0.3333, 0.1667, 0.1847], ["N", 0.5, 0.5, 0.1847], ["N", 0.6667, 0.8333, 0.1847], ["N", 0.5, 0.0, 0.1847], ["N", 0.6667, 0.3333, 0.1847], ["N", 0.8333, 0.6667, 0.1847], ["N", 0.8333, 0.1667, 0.1847], ["Ga", 0.0, 0.5, 0.2276], ["Ga", 0.1667, 0.8333, 0.2276], ["Ga", 0.0, 0.0, 0.2276], ["Ga", 0.1667, 0.3333, 0.2276], ["Ga", 0.3333, 0.6667, 0.2276], ["Ga", 0.3333, 0.1667, 0.2276], ["Ga", 0.5, 0.5, 0.2276], ["Ga", 0.6667, 0.8333, 0.2276], ["Ga", 0.5, 0.0, 0.2276], ["Ga", 0.6667, 0.3333, 0.2276], ["Ga", 0.8333, 0.6667, 0.2276], ["Ga", 0.8333, 0.1667, 0.2276], ["N", 0.1667, 0.6667, 0.2416], ["N", 0.3333, 1.0, 0.2416], ["N", 0.1667, 0.1667, 0.2416], ["N", 0.3333, 0.5, 0.2416], ["N", 0.5, 0.8333, 0.2416], ["N", 0.5, 0.3333, 0.2416], ["N", 0.6667, 0.6667, 0.2416], ["N", 0.8333, 1.0, 0.2416], ["N", 0.6667, 0.1667, 0.2416], ["N", 0.8333, 0.5, 0.2416], ["N", 0.0, 0.8333, 0.2416], ["N", 1.0, 0.3333, 0.2416], ["H", 0.3333, 1.0, 0.264], ["H", 0.1667, 0.1667, 0.264], ["H", 0.3333, 0.5, 0.264], ["H", 0.5, 0.8333, 0.264], ["H", 0.6667, 0.6667, 0.264], ["H", 0.6667, 0.1667, 0.264], ["H", 0.8333, 0.5, 0.264], ["H", 0.0, 0.8333, 0.264], ["H", 1.0, 0.3333, 0.264], ["O", 0.3338, 0.8012, 0.6983], ["O", 0.5744, 0.9217, 0.9139], ["O", 0.4664, 0.3624, 0.7578], ["O", 0.5211, 0.1199, 0.9124], ["O", 0.548, 0.1844, 0.9713], ["O", 0.4884, 0.4896, 0.8463], ["Zr", 0.5332, 0.2946, 0.9343], ["O", 0.8951, 0.8346, 0.855], ["O", 0.6785, 0.6961, 0.6981], ["O", 0.6283, 0.7641, 0.7521], ["O", 0.3391, 0.876, 0.8989], ["O", 0.5447, 0.0109, 0.866], ["Zr", 0.6001, 0.7541, 0.9211], ["O", 0.9542, 0.4993, 0.6503], ["O", 0.2213, 0.0379, 0.7459], ["P", 0.4735, 0.6632, 0.7573], ["Zr", 0.6141, 0.942, 0.8329], ["O", 0.9263, 0.2196, 0.6584], ["P", 0.9964, 0.2422, 0.9408], ["P", 0.5039, 0.1113, 0.7918], ["O", 0.6349, 0.3123, 0.6563], ["O", 0.1579, 0.5143, 0.8225], ["O", 0.9365, 0.7571, 0.7276], ["Zr", 0.1862, 0.7537, 0.9275], ["O", 0.5025, 0.3481, 0.8908], ["P", 0.6709, 0.6847, 0.6652], ["O", 0.4028, 0.5713, 0.7289], ["O", 0.6387, 0.7799, 0.9615], ["Zr", 0.3354, 0.4305, 0.6891], ["O", 0.4793, 0.142, 0.6968], ["O", 0.746, 0.4243, 0.933], ["O", 0.1323, 0.742, 0.7519], ["O", 0.0341, 0.6074, 0.7086], ["Zr", 0.1703, 0.924, 0.7821], ["O", 0.4883, 0.362, 0.693], ["P", 0.1679, 0.2021, 0.818], ["O", 0.3893, 0.5948, 0.9218], ["O", 0.6641, 0.8192, 0.8585], ["Zr", 0.3588, 0.5754, 0.8309], ["O", 0.039, 0.1862, 0.7987], ["O", 0.3899, 0.7394, 0.7596], ["O", 0.2096, 0.827, 0.6541], ["Zr", 0.9739, 0.4096, 0.6842], ["O", 0.3627, 0.9757, 0.7972], ["P", 0.1518, 0.9919, 0.9479], ["O", 0.4721, 0.952, 0.6544], ["Zr", 0.905, 0.3526, 0.7584], ["O", 0.101, 0.464, 0.7518], ["O", 0.9679, 0.6502, 0.9176], ["O", 0.2263, 0.4127, 0.8836], ["P", 0.5776, 0.4867, 0.8741], ["O", 0.7917, 0.984, 0.8075], ["O", 0.6204, 0.0883, 0.8027], ["O", 0.6828, 0.8186, 0.6521], ["Zr", 0.8146, 0.8429, 0.7306], ["O", 0.1305, 0.1901, 0.8496], ["O", 0.9111, 0.3898, 0.8029], ["P", 0.0008, 0.4553, 0.8302], ["O", 0.8665, 0.0475, 0.8665], ["O", 0.1263, 0.3407, 0.9592], ["Zr", 0.3944, 0.1977, 0.7327], ["O", 0.3712, 0.1863, 0.6529], ["O", 0.8579, 0.1457, 0.7634], ["O", 0.5179, 0.1432, 0.7587], ["O", 0.9308, 0.966, 0.7667], ["O", 0.9824, 0.5763, 0.8405], ["P", 0.3384, 0.8203, 0.6654], ["P", 0.8766, 0.5609, 0.9427], ["O", 0.9786, 0.5299, 0.9609], ["O", 0.0, 0.783, 0.8002], ["O", 0.6052, 0.6027, 0.8952], ["O", 0.1702, 0.5888, 0.904], ["O", 0.0416, 0.0147, 0.6525], ["O", 0.1613, 0.8681, 0.964], ["O", 0.4533, 0.5756, 0.7849], ["P", 0.4952, 0.985, 0.8984], ["O", 0.8283, 0.6465, 0.961], ["P", 0.9876, 0.6569, 0.7362], ["O", 0.1804, 0.4835, 0.6953], ["P", 0.2876, 0.5604, 0.8967], ["O", 0.2154, 0.3359, 0.6538], ["O", 0.5211, 0.5582, 0.6551], ["Zr", 0.234, 0.6354, 0.729], ["O", 0.8688, 0.1555, 0.9607], ["O", 0.2964, 0.7304, 0.959], ["O", 0.783, 0.6547, 0.653], ["O", 0.509, 0.2363, 0.808], ["P", 0.8986, 0.065, 0.7844], ["P", 0.8132, 0.8904, 0.872], ["O", 0.9601, 0.318, 0.9171], ["O", 0.7085, 0.5698, 0.8015], ["Zr", 0.0227, 0.2398, 0.8814], ["Zr", 0.8622, 0.6626, 0.8306], ["O", 0.1942, 0.0885, 0.8073], ["O", 0.2223, 0.2428, 0.7066], ["O", 0.2876, 0.1319, 0.9569], ["O", 0.3728, 0.6573, 0.8706], ["O", 0.3367, 0.6889, 0.6521], ["O", 0.1519, 0.9501, 0.9168], ["O", 0.0361, 0.1545, 0.9205], ["O", 0.8461, 0.3142, 0.7162], ["O", 0.0238, 0.9893, 0.9613], ["Zr", 0.5159, 0.4199, 0.7988], ["Zr", 0.0428, 0.1411, 0.6803], ["O", 0.9588, 0.3424, 0.8535], ["O", 0.7132, 0.5116, 0.86], ["O", 0.8044, 0.863, 0.9046], ["O", 0.8795, 0.5328, 0.7532], ["O", 0.4595, 0.772, 0.8187], ["P", 0.4977, 0.2492, 0.6738], ["O", 0.2887, 0.3474, 0.8101], ["O", 0.5066, 0.424, 0.9595], ["O", 0.8901, 0.0017, 0.7057]]}, "structure_after_r2scan": {"lattice_angstrom": [[9.567, 5.524, 0.0], [-9.567, 5.524, 0.0], [0.0, 0.0, 45.643]], "sites_fractional": [["Ga", 0.9995, 0.503, 0.6129], ["Ga", 0.1717, 0.8333, 0.615], ["Ga", 0.0066, 0.9994, 0.6139], ["Ga", 0.1745, 0.3354, 0.6147], ["Ga", 0.3353, 0.6682, 0.6122], ["Ga", 0.3376, 0.169, 0.6135], ["Ga", 0.5045, 0.5072, 0.6133], ["Ga", 0.671, 0.8367, 0.6125], ["Ga", 0.5011, 0.9972, 0.6155], ["Ga", 0.6683, 0.3345, 0.6159], ["Ga", 0.8318, 0.6646, 0.6138], ["Ga", 0.8501, 0.1753, 0.6189], ["N", 0.1677, 0.6672, 0.5994], ["N", 0.3374, 0.0018, 0.6005], ["N", 0.1718, 0.1682, 0.5999], ["N", 0.3373, 0.5027, 0.6002], ["N", 0.5043, 0.8353, 0.5996], ["N", 0.5043, 0.3391, 0.6009], ["N", 0.6694, 0.6699, 0.5987], ["N", 0.8404, 0.0062, 0.6019], ["N", 0.6741, 0.1668, 0.6041], ["N", 0.8287, 0.4986, 0.5997], ["N", 0.0028, 0.8297, 0.6014], ["N", 0.0079, 0.3374, 0.601], ["Ga", 0.1663, 0.6668, 0.5573], ["Ga", 0.3338, 1.0, 0.5579], ["Ga", 0.1676, 0.1672, 0.5576], ["Ga", 0.3335, 0.5, 0.5575], ["Ga", 0.5006, 0.834, 0.5573], ["Ga", 0.501, 0.3344, 0.5579], ["Ga", 0.667, 0.6668, 0.5569], ["Ga", 0.8347, 0.0021, 0.5584], ["Ga", 0.6683, 0.1666, 0.5593], ["Ga", 0.832, 0.4997, 0.5575], ["Ga", 0.0005, 0.8325, 0.5581], ["Ga", 0.0008, 0.3334, 0.5582], ["N", 0.0, 0.5, 0.5438], ["N", 0.1667, 0.8333, 0.5438], ["N", 0.0, 0.0, 0.5438], ["N", 0.1667, 0.3333, 0.5438], ["N", 0.3333, 0.6667, 0.5438], ["N", 0.3333, 0.1667, 0.5438], ["N", 0.5, 0.5, 0.5438], ["N", 0.6667, 0.8333, 0.5438], ["N", 0.5, 0.0, 0.5438], ["N", 0.6667, 0.3333, 0.5438], ["N", 0.8333, 0.6667, 0.5438], ["N", 0.8333, 0.1667, 0.5438], ["Ga", 0.0, 0.5, 0.5009], ["Ga", 0.1667, 0.8333, 0.5009], ["Ga", 0.0, 0.0, 0.5009], ["Ga", 0.1667, 0.3333, 0.5009], ["Ga", 0.3333, 0.6667, 0.5009], ["Ga", 0.3333, 0.1667, 0.5009], ["Ga", 0.5, 0.5, 0.5009], ["Ga", 0.6667, 0.8333, 0.5009], ["Ga", 0.5, 0.0, 0.5009], ["Ga", 0.6667, 0.3333, 0.5009], ["Ga", 0.8333, 0.6667, 0.5009], ["Ga", 0.8333, 0.1667, 0.5009], ["N", 0.1667, 0.6667, 0.4869], ["N", 0.3333, 1.0, 0.4869], ["N", 0.1667, 0.1667, 0.4869], ["N", 0.3333, 0.5, 0.4869], ["N", 0.5, 0.8333, 0.4869], ["N", 0.5, 0.3333, 0.4869], ["N", 0.6667, 0.6667, 0.4869], ["N", 0.8333, 1.0, 0.4869], ["N", 0.6667, 0.1667, 0.4869], ["N", 0.8333, 0.5, 0.4869], ["N", 0.0, 0.8333, 0.4869], ["N", 1.0, 0.3333, 0.4869], ["Ga", 0.1667, 0.6667, 0.444], ["Ga", 0.3333, 1.0, 0.444], ["Ga", 0.1667, 0.1667, 0.444], ["Ga", 0.3333, 0.5, 0.444], ["Ga", 0.5, 0.8333, 0.444], ["Ga", 0.5, 0.3333, 0.444], ["Ga", 0.6667, 0.6667, 0.444], ["Ga", 0.8333, 1.0, 0.444], ["Ga", 0.6667, 0.1667, 0.444], ["Ga", 0.8333, 0.5, 0.444], ["Ga", 0.0, 0.8333, 0.444], ["Ga", 1.0, 0.3333, 0.444], ["N", 0.0, 0.5, 0.43], ["N", 0.1667, 0.8333, 0.43], ["N", 0.0, 0.0, 0.43], ["N", 0.1667, 0.3333, 0.43], ["N", 0.3333, 0.6667, 0.43], ["N", 0.3333, 0.1667, 0.43], ["N", 0.5, 0.5, 0.43], ["N", 0.6667, 0.8333, 0.43], ["N", 0.5, 0.0, 0.43], ["N", 0.6667, 0.3333, 0.43], ["N", 0.8333, 0.6667, 0.43], ["N", 0.8333, 0.1667, 0.43], ["Ga", 0.0, 0.5, 0.3871], ["Ga", 0.1667, 0.8333, 0.3871], ["Ga", 0.0, 0.0, 0.3871], ["Ga", 0.1667, 0.3333, 0.3871], ["Ga", 0.3333, 0.6667, 0.3871], ["Ga", 0.3333, 0.1667, 0.3871], ["Ga", 0.5, 0.5, 0.3871], ["Ga", 0.6667, 0.8333, 0.3871], ["Ga", 0.5, 0.0, 0.3871], ["Ga", 0.6667, 0.3333, 0.3871], ["Ga", 0.8333, 0.6667, 0.3871], ["Ga", 0.8333, 0.1667, 0.3871], ["N", 0.1667, 0.6667, 0.3731], ["N", 0.3333, 1.0, 0.3731], ["N", 0.1667, 0.1667, 0.3731], ["N", 0.3333, 0.5, 0.3731], ["N", 0.5, 0.8333, 0.3731], ["N", 0.5, 0.3333, 0.3731], ["N", 0.6667, 0.6667, 0.3731], ["N", 0.8333, 1.0, 0.3731], ["N", 0.6667, 0.1667, 0.3731], ["N", 0.8333, 0.5, 0.3731], ["N", 0.0, 0.8333, 0.3731], ["N", 1.0, 0.3333, 0.3731], ["H", 0.3333, 1.0, 0.3507], ["H", 0.1667, 0.1667, 0.3507], ["H", 0.3333, 0.5, 0.3507], ["H", 0.5, 0.8333, 0.3507], ["H", 0.6667, 0.6667, 0.3507], ["H", 0.6667, 0.1667, 0.3507], ["H", 0.8333, 0.5, 0.3507], ["H", 0.0, 0.8333, 0.3507], ["H", 1.0, 0.3333, 0.3507], ["Ga", 0.9927, 0.5, 0.001], ["Ga", 0.1643, 0.8324, 0.0039], ["Ga", 0.9987, 0.9967, 0.0016], ["Ga", 0.1643, 0.3376, 0.9992], ["Ga", 0.3287, 0.6778, 0.9953], ["Ga", 0.3331, 0.1674, 0.9988], ["Ga", 0.5, 0.4933, 0.9965], ["Ga", 0.6602, 0.8269, 0.9998], ["Ga", 0.5048, 0.0198, 0.9997], ["Ga", 0.6521, 0.3175, 0.0022], ["Ga", 0.8272, 0.662, 0.0014], ["Ga", 0.8387, 0.1651, 0.0013], ["N", 0.1611, 0.6639, 0.0147], ["N", 0.3324, 0.0024, 0.0146], ["N", 0.1654, 0.1701, 0.0134], ["N", 0.3354, 0.5077, 0.0098], ["N", 0.4976, 0.842, 0.0117], ["N", 0.4924, 0.3298, 0.0157], ["N", 0.6604, 0.6603, 0.0141], ["N", 0.8304, 0.9935, 0.0138], ["N", 0.6766, 0.1653, 0.0162], ["N", 0.8214, 0.4906, 0.0142], ["N", 0.9943, 0.8285, 0.0156], ["N", 0.9996, 0.3369, 0.0145], ["Ga", 0.1667, 0.6657, 0.057], ["Ga", 0.3343, 0.0016, 0.0571], ["Ga", 0.1675, 0.168, 0.0563], ["Ga", 0.3347, 0.502, 0.0547], ["Ga", 0.4991, 0.8346, 0.0554], ["Ga", 0.4984, 0.3334, 0.0573], ["Ga", 0.6651, 0.6649, 0.0565], ["Ga", 0.8324, 0.9986, 0.0567], ["Ga", 0.668, 0.1662, 0.0579], ["Ga", 0.8316, 0.4985, 0.0569], ["Ga", 0.9987, 0.8325, 0.0577], ["Ga", 0.0002, 0.334, 0.057], ["N", 0.0, 0.5, 0.0709], ["N", 0.1667, 0.8333, 0.0709], ["N", 0.0, 0.0, 0.0709], ["N", 0.1667, 0.3333, 0.0709], ["N", 0.3333, 0.6667, 0.0709], ["N", 0.3333, 0.1667, 0.0709], ["N", 0.5, 0.5, 0.0709], ["N", 0.6667, 0.8333, 0.0709], ["N", 0.5, 0.0, 0.0709], ["N", 0.6667, 0.3333, 0.0709], ["N", 0.8333, 0.6667, 0.0709], ["N", 0.8333, 0.1667, 0.0709], ["Ga", 0.0, 0.5, 0.1138], ["Ga", 0.1667, 0.8333, 0.1138], ["Ga", 0.0, 0.0, 0.1138], ["Ga", 0.1667, 0.3333, 0.1138], ["Ga", 0.3333, 0.6667, 0.1138], ["Ga", 0.3333, 0.1667, 0.1138], ["Ga", 0.5, 0.5, 0.1138], ["Ga", 0.6667, 0.8333, 0.1138], ["Ga", 0.5, 0.0, 0.1138], ["Ga", 0.6667, 0.3333, 0.1138], ["Ga", 0.8333, 0.6667, 0.1138], ["Ga", 0.8333, 0.1667, 0.1138], ["N", 0.1667, 0.6667, 0.1278], ["N", 0.3333, 1.0, 0.1278], ["N", 0.1667, 0.1667, 0.1278], ["N", 0.3333, 0.5, 0.1278], ["N", 0.5, 0.8333, 0.1278], ["N", 0.5, 0.3333, 0.1278], ["N", 0.6667, 0.6667, 0.1278], ["N", 0.8333, 1.0, 0.1278], ["N", 0.6667, 0.1667, 0.1278], ["N", 0.8333, 0.5, 0.1278], ["N", 0.0, 0.8333, 0.1278], ["N", 1.0, 0.3333, 0.1278], ["Ga", 0.1667, 0.6667, 0.1707], ["Ga", 0.3333, 1.0, 0.1707], ["Ga", 0.1667, 0.1667, 0.1707], ["Ga", 0.3333, 0.5, 0.1707], ["Ga", 0.5, 0.8333, 0.1707], ["Ga", 0.5, 0.3333, 0.1707], ["Ga", 0.6667, 0.6667, 0.1707], ["Ga", 0.8333, 1.0, 0.1707], ["Ga", 0.6667, 0.1667, 0.1707], ["Ga", 0.8333, 0.5, 0.1707], ["Ga", 0.0, 0.8333, 0.1707], ["Ga", 1.0, 0.3333, 0.1707], ["N", 0.0, 0.5, 0.1847], ["N", 0.1667, 0.8333, 0.1847], ["N", 0.0, 0.0, 0.1847], ["N", 0.1667, 0.3333, 0.1847], ["N", 0.3333, 0.6667, 0.1847], ["N", 0.3333, 0.1667, 0.1847], ["N", 0.5, 0.5, 0.1847], ["N", 0.6667, 0.8333, 0.1847], ["N", 0.5, 0.0, 0.1847], ["N", 0.6667, 0.3333, 0.1847], ["N", 0.8333, 0.6667, 0.1847], ["N", 0.8333, 0.1667, 0.1847], ["Ga", 0.0, 0.5, 0.2276], ["Ga", 0.1667, 0.8333, 0.2276], ["Ga", 0.0, 0.0, 0.2276], ["Ga", 0.1667, 0.3333, 0.2276], ["Ga", 0.3333, 0.6667, 0.2276], ["Ga", 0.3333, 0.1667, 0.2276], ["Ga", 0.5, 0.5, 0.2276], ["Ga", 0.6667, 0.8333, 0.2276], ["Ga", 0.5, 0.0, 0.2276], ["Ga", 0.6667, 0.3333, 0.2276], ["Ga", 0.8333, 0.6667, 0.2276], ["Ga", 0.8333, 0.1667, 0.2276], ["N", 0.1667, 0.6667, 0.2416], ["N", 0.3333, 1.0, 0.2416], ["N", 0.1667, 0.1667, 0.2416], ["N", 0.3333, 0.5, 0.2416], ["N", 0.5, 0.8333, 0.2416], ["N", 0.5, 0.3333, 0.2416], ["N", 0.6667, 0.6667, 0.2416], ["N", 0.8333, 1.0, 0.2416], ["N", 0.6667, 0.1667, 0.2416], ["N", 0.8333, 0.5, 0.2416], ["N", 0.0, 0.8333, 0.2416], ["N", 1.0, 0.3333, 0.2416], ["H", 0.3333, 1.0, 0.264], ["H", 0.1667, 0.1667, 0.264], ["H", 0.3333, 0.5, 0.264], ["H", 0.5, 0.8333, 0.264], ["H", 0.6667, 0.6667, 0.264], ["H", 0.6667, 0.1667, 0.264], ["H", 0.8333, 0.5, 0.264], ["H", 0.0, 0.8333, 0.264], ["H", 1.0, 0.3333, 0.264], ["O", 0.3267, 0.793, 0.6987], ["O", 0.5717, 0.9175, 0.9144], ["O", 0.4592, 0.3514, 0.7575], ["O", 0.5203, 0.1159, 0.9131], ["O", 0.5446, 0.1846, 0.9718], ["O", 0.4822, 0.4806, 0.8468], ["Zr", 0.5301, 0.2913, 0.9347], ["O", 0.8867, 0.8225, 0.8557], ["O", 0.6743, 0.6919, 0.6984], ["O", 0.6217, 0.7612, 0.7525], ["O", 0.3363, 0.8728, 0.8999], ["O", 0.5405, 0.0056, 0.8664], ["Zr", 0.5956, 0.7483, 0.9212], ["O", 0.9498, 0.4934, 0.6507], ["O", 0.214, 0.0292, 0.7458], ["P", 0.4675, 0.6568, 0.7576], ["Zr", 0.6064, 0.9332, 0.8333], ["O", 0.9238, 0.2134, 0.6588], ["P", 0.9931, 0.2423, 0.9412], ["P", 0.4934, 0.1002, 0.7918], ["O", 0.6339, 0.31, 0.6566], ["O", 0.1508, 0.503, 0.8246], ["O", 0.9267, 0.7469, 0.7292], ["Zr", 0.1823, 0.7491, 0.9281], ["O", 0.4955, 0.3394, 0.8911], ["P", 0.6688, 0.6824, 0.6654], ["O", 0.3974, 0.5652, 0.7291], ["O", 0.6308, 0.7733, 0.9617], ["Zr", 0.3327, 0.4267, 0.6894], ["O", 0.4813, 0.1399, 0.6972], ["O", 0.7442, 0.4212, 0.9341], ["O", 0.1231, 0.731, 0.7526], ["O", 0.0242, 0.5974, 0.7092], ["Zr", 0.1601, 0.915, 0.7822], ["O", 0.4849, 0.3576, 0.6929], ["P", 0.1626, 0.1949, 0.8181], ["O", 0.3846, 0.5873, 0.923], ["O", 0.659, 0.8159, 0.8604], ["Zr", 0.3527, 0.5652, 0.8321], ["O", 0.0323, 0.1785, 0.7993], ["O", 0.3803, 0.729, 0.7605], ["O", 0.2052, 0.8215, 0.6545], ["Zr", 0.9669, 0.4012, 0.6845], ["O", 0.3517, 0.9656, 0.7975], ["P", 0.1498, 0.9902, 0.948], ["O", 0.4676, 0.945, 0.655], ["Zr", 0.8968, 0.3424, 0.7592], ["O", 0.0937, 0.456, 0.7529], ["O", 0.964, 0.6481, 0.9175], ["O", 0.2243, 0.4073, 0.8846], ["P", 0.5716, 0.4779, 0.8744], ["O", 0.7877, 0.9767, 0.8092], ["O", 0.6096, 0.077, 0.8029], ["O", 0.6803, 0.8166, 0.6526], ["Zr", 0.8088, 0.8376, 0.731], ["O", 0.1294, 0.1864, 0.8499], ["O", 0.906, 0.3781, 0.8038], ["P", 0.9932, 0.444, 0.8314], ["O", 0.8678, 0.0401, 0.868], ["O", 0.1225, 0.341, 0.9597], ["Zr", 0.3874, 0.188, 0.7325], ["O", 0.3694, 0.1783, 0.6533], ["O", 0.8486, 0.1349, 0.7646], ["O", 0.5084, 0.1319, 0.7588], ["O", 0.9235, 0.9564, 0.7679], ["O", 0.9746, 0.5654, 0.8413], ["P", 0.3332, 0.8134, 0.6658], ["P", 0.8746, 0.5596, 0.9428], ["O", 0.9797, 0.5328, 0.9611], ["O", 0.9925, 0.7732, 0.8009], ["O", 0.5988, 0.5933, 0.8957], ["O", 0.168, 0.5839, 0.9048], ["O", 0.0404, 0.0083, 0.6529], ["O", 0.1609, 0.8672, 0.9641], ["O", 0.4499, 0.5682, 0.7848], ["P", 0.4925, 0.9809, 0.8989], ["O", 0.8266, 0.6451, 0.9612], ["P", 0.9782, 0.646, 0.7369], ["O", 0.1721, 0.4728, 0.6961], ["P", 0.2851, 0.5551, 0.8976], ["O", 0.2144, 0.3319, 0.654], ["O", 0.5198, 0.5558, 0.6553], ["Zr", 0.225, 0.6262, 0.7297], ["O", 0.866, 0.1571, 0.9612], ["O", 0.2961, 0.7308, 0.9593], ["O", 0.7824, 0.6544, 0.6534], ["O", 0.501, 0.2266, 0.8081], ["P", 0.8917, 0.0562, 0.7854], ["P", 0.8097, 0.8826, 0.873], ["O", 0.957, 0.3164, 0.9172], ["O", 0.7005, 0.5579, 0.8022], ["Zr", 0.0216, 0.234, 0.8821], ["Zr", 0.8549, 0.652, 0.8312], ["O", 0.1873, 0.0801, 0.8075], ["O", 0.2202, 0.2384, 0.7068], ["O", 0.2852, 0.1302, 0.9571], ["O", 0.3721, 0.6517, 0.8717], ["O", 0.3316, 0.6818, 0.6525], ["O", 0.1486, 0.9494, 0.9169], ["O", 0.0331, 0.1525, 0.9216], ["O", 0.8417, 0.3053, 0.7167], ["O", 0.0218, 0.9867, 0.9617], ["Zr", 0.5078, 0.4097, 0.7987], ["Zr", 0.0415, 0.1355, 0.6804], ["O", 0.9488, 0.3316, 0.8548], ["O", 0.7078, 0.5026, 0.8607], ["O", 0.8017, 0.8536, 0.9056], ["O", 0.8713, 0.5221, 0.7542], ["O", 0.4536, 0.7607, 0.8195], ["P", 0.4964, 0.2454, 0.674], ["O", 0.2832, 0.3401, 0.81], ["O", 0.5049, 0.4214, 0.9599], ["O", 0.8921, 0.9989, 0.7067]]}, "definitions": "The barrier for holes is the channel's valence edge less the insulator's, and that for electrons is the insulator's conduction edge less the channel's. By our own rule, the glass's valence edge passes over one filled level for every 20 anions, which in oxides usually puts it 0.2 to 0.7 eV under the highest, and with nitrogen can put it further. Its conduction edge passes over up to as many empty levels that are spread over fewer than ten atoms.", "run_times": ["r²SCAN and HSE06 on the channel's crystal (4 atoms): 11 s on 16 vCPUs (Intel Xeon).", "melt, quench and vibrations of the glass with PET-MAD, 6 runs (104 atoms): 822 to 900 s each on 4 vCPUs (Intel Xeon).", "r²SCAN relaxation of the glass in the DFT code, 6 runs (104 atoms): 122 to 902 s each on 16 vCPUs (AMD EPYC, Intel Xeon).", "levels of the glass in the DFT code, once with HSE06 and twice with dielectric-dependent PBE0, 6 runs (104 atoms): 188 to 591 s each on 16 vCPUs (AMD EPYC, Intel Xeon).", "melt and quench of the insulator on the channel with PET-MAD, 10 runs (281 atoms): 663 to 1,721 s each on 16 vCPUs (AMD EPYC, Intel Xeon).", "r²SCAN relaxation of the stack in the DFT code, 10 runs (371 atoms): 342 to 824 s each on 16 vCPUs (AMD EPYC, Intel Xeon)."]}